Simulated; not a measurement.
{"formula": "Ti3Au5", "space_group": "P4/mmm", "property": "magnetic moments under pressure", "method": {"name": "r²SCAN, from cells of slightly less and more volume with the shape and atoms relaxed, at 0 K", "program": "dft", "known_error": "In our tests of r²SCAN on three strongly magnetic metals, the net moment's fall with pressure was within 12% of the measured one in two of them, but three times too small in YFe₂, and in 29 crystals whose d ln m/d ln V was 1 or more, another meta-GGA found no magnetic order in half, and typically differed by a factor of two in the rest."}, "notes": ["The values leave out spin–orbit coupling.", "The remaining notes are on the crystal's structure and ground state.", "r²SCAN can give a metal moments that are too large, or that the real one lacks, and can choose the wrong order."], "caution": "Some of these results are doubtful; see the notes after them.", "values": {"log_moment_slope_with_log_volume": 1.63, "hydrostatic_bulk_modulus_GPa": 156}, "structure": {"cell": {"a": 3.429, "c": 11.54}, "sites": [["Ti", "1a", 0, 0, 0], ["Ti", "2h", 0.5, 0.5, 0.3724], ["Au", "1b", 0, 0, 0.5], ["Au", "2g", 0, 0, 0.2514], ["Au", "2h", 0.5, 0.5, 0.1216]], "relaxed_in": "r²SCAN", "starting_structure": "a calculated one from the Alexandria database"}, "ground_state": {"method": "r²SCAN", "program": "dft", "energy_above_hull_meV_per_atom": 30, "magnetic_order": "ferrimagnetic"}, "notes_on_the_results": {"notes": ["With 2% less and more volume (steps of 0.02 in ln V), and the shape and atoms relaxed, in the same magnetic order, the pressure changes by +3.29 and −2.97 GPa, which is a bulk modulus of 156 GPa. Each 1% of volume changes a by 0.34% and c by 0.31%.", "The integral of the spin density's size, which is 0.37 μB per atom, changes by −3.29% when squeezed and by +3.24% when stretched, so d ln m/d ln V is 1.63. The net moment changes by −0.017 and +0.010 μB per formula unit.", "Its elastic constants didn't settle whether the structure is mechanically stable, and these results are for it with its symmetry kept."]}, "run_times": {"this_property": ["r²SCAN relaxation in a fixed cell, 5 runs (8 atoms, 588 k-points, spin-polarised): from 13 s (2 steps) to 37 s (4 steps) on 16 vCPUs (Intel Xeon), summing to 2.4 min."]}}